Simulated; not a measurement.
{"formula": "CsGaBiH", "space_group": "P3m1", "property": "a calculation that gave no result", "of": {"calculation": "band gap's change with temperature"}, "method": {"name": "the non-adiabatic theory of Allen, Heine and Cardona, with r²SCAN's electrons and harmonic phonons from displaced atoms in a supercell", "program": "dft"}, "notes": ["The remaining notes are on the crystal's structure and ground state.", "Without spin–orbit coupling, the gap in r²SCAN+rVV10 of a compound of Pb, Bi or Po can be far wider than the real one, as it is in PbTe and Bi₂Te₃.", "With spin–orbit coupling a gap in r²SCAN+rVV10 is usually too narrow, so it needn't be nearer the real one than the gap without."], "structure": {"cell": {"a": 4.538, "c": 6.562}, "sites": [["Cs", "1a", 0, 0, 0], ["Ga", "1b", "1/3", "2/3", 0.4065], ["Bi", "1c", "2/3", "1/3", 0.5492], ["H", "1b", "1/3", "2/3", 0.1589]], "relaxed_in": "r²SCAN+rVV10", "starting_structure": "a calculated one from the Alexandria database"}, "ground_state": {"method": "r²SCAN+rVV10", "program": "dft", "energy_above_hull_meV_per_atom": 0, "magnetic_order": "none"}, "notes_on_the_results": {"notes": ["The long polar waves need the crystal's Born charges, which couldn't be had. In r²SCAN the least direct gap is under our limit of 0.3 eV, below which the response to a field may not be converged."]}, "run_times": {"this_calculation": ["r²SCAN single point (4 atoms, 384 k-points): 9 s on 4 vCPUs (Intel Xeon).", "r²SCAN DFPT permittivity and Born charges with their ground state (4 atoms, 384 k-points, 5,625-point k-mesh for the density and further k-points of its own for the field's response): 2.2 min on 16 vCPUs (Intel Xeon).", "The learned potential PET-OMAD, relaxation, and quasi-harmonic phonons in supercells (4-atom unit cell): 44 s on 4 vCPUs (AMD EPYC).", "The learned potential PET-MAD, relaxation, and quasi-harmonic phonons in supercells (4-atom unit cell): 45 s on 4 vCPUs (AMD EPYC).", "r²SCAN+rVV10 single point, 4 runs (4 atoms, 384 k-points): 9 to 11 s each on 4 vCPUs (Intel Xeon), summing to 41 s.", "r²SCAN+rVV10 single point with band energies, 4 runs (4 atoms): from 16 s (240 k-points, bands at 141 k-points) to 18 s (384 k-points, bands at 254 k-points) on 4 vCPUs (Intel Xeon), summing to 69 s.", "The learned potential PET-OMat, relaxation, and quasi-harmonic phonons in supercells (4-atom unit cell): 42 s on 4 vCPUs (AMD EPYC).", "Together these used 52 vCPU-minutes."]}}